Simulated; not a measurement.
{"formula": "Dy2CuB8O16", "space_group": "P2_1/c", "property": "phonon spectrum", "method": {"name": "harmonic phonons by finite displacements in r²SCAN", "program": "Our DFT code for the forces and phonopy 4.13 for the interpolation, with our own scripts for the force constants and sums", "known_error": "In our tests of r²SCAN on magnetic insulators, mostly with a U, the highest optical frequency at Γ, without any longitudinal shift, was typically 1% from the measured one and at worst 35% (17 crystals), and the entropy, which lacks the spins' part, up to 22% too low (4)."}, "notes": ["The force constants are from frozen waves at 8 distinct wavevectors, on a superlattice that is at least 12 Å across.", "The LO–TO splitting is from Born charges and ε∞ found by perturbation theory in our DFT code with PBEsol+U, on the crystal as relaxed in PBEsol+U, with a U of 7 eV on Cu, so the longitudinal modes and the highest frequency are less sure than the rest.", "The sums over the modes are given whether or not the crystal survives to each temperature, and leave out anharmonicity, thermal expansion and the spins' part.", "The sums also lack the part of the 4f electrons that are held in the core.", "An instability between the calculated wavevectors could be missed, as could a weak one to a uniform strain.", "The Debye temperature is that of a Debye spectrum with the same mean frequency, and can lie far from the usual one, which rests on the sound waves.", "The dispersion's lines are in the reciprocal axes of the conventional cell, and run from Γ up to the wave that doubles the primitive cell. A point with * is interpolated, which is least sure for the lowest branches, and can make a real mode imaginary. At ζ = 0 the longitudinal modes have their shift for that direction. Only the lowest and the highest modes are listed, and … stands for the rest.", "Wavevectors q are in the reciprocal axes of the conventional cell.", "Our tests of these vibrations against measurement had no crystal with a partly filled 4f shell in the core.", "The remaining notes are on the crystal's structure and ground state.", "Dy is calculated as trivalent, with its 4f electrons held in the core, so their moment and levels are left out. Its PAW file is pslibrary's, regenerated with an added f projector that was set by agreement with VASP.", "r²SCAN can choose the wrong magnetic order, or give one to a crystal that really has none."], "caution": "The crystal's structure or ground state is in some doubt; see the notes after the results.", "values": {"has_imaginary_modes": false, "highest_frequency_cm-1": 1545, "optical_frequencies_at_gamma_cm-1": [34, 57, 75, 88, 92, 103, 109, 112, 118, 130, 135, 141, 143, 147, 155, 158, 162, 162, 166, 166, 166, 184, 189, 194, 196, 199, 200, 203, 204, 208, 209, 216, 218, 224, 226, 226, 232, 234, 237, 238, 246, 254, 257, 260, 265, 265, 267, 270, 275, 281, 290, 321, 322, 325, 327, 333, 333, 359, 382, 384, 387, 388, 396, 397, 415, 445, 457, 464, 472, 489, 492, 493, 502, 517, 522, 522, 522, 527, 529, 532, 534, 549, 571, 586, 586, 593, 602, 606, 612, 628, 631, 634, 640, 664, 673, 678, 683, 685, 688, 689, 698, 711, 713, 713, 736, 752, 752, 758, 759, 771, 787, 816, 818, 828, 836, 884, 899, 899, 902, 903, 907, 924, 933, 984, 991, 1015, 1040, 1053, 1054, 1057, 1067, 1070, 1075, 1093, 1101, 1203, 1212, 1226, 1229, 1250, 1256, 1257, 1279, 1288, 1293, 1333, 1336, 1342, 1345, 1348, 1356, 1374, 1378, 1391, 1395, 1403, 1422, 1436, 1544], "frequencies_at_zone_boundary_cm-1": {"q = (0, 1/2, 0)": [43, 43, 76, 76, 93, 93, 97, 97, 109, 109, 114, 114, 126, 126, 149, 149, 156, 156, 158, 158, 164, 164, 167, 167, 188, 188, 189, 189, 194, 194, 201, 201, 213, 213, 217, 217, 220, 220, 236, 236, 241, 241, 250, 250, 255, 255, 263, 263, 271, 271, 284, 284, 297, 297, 310, 310, 321, 321, 331, 331, 343, 343, 383, 383, 389, 389, 401, 401, 446, 446, 478, 478, 490, 490, 493, 493, 518, 518, 521, 521, 536, 536, 543, 543, 562, 562, 596, 596, 603, 603, 613, 613, 616, 616, 640, 640, 672, 672, 680, 680, 688, 688, 692, 692, 706, 706, 726, 726, 748, 748, 758, 758, 778, 778, 828, 828, 829, 829, 897, 897, 901, 901, 906, 906, 932, 932, 984, 984, 1048, 1048, 1049, 1049, 1064, 1064, 1071, 1071, 1096, 1096, 1208, 1208, 1227, 1227, 1250, 1250, 1270, 1270, 1309, 1309, 1311, 1311, 1349, 1349, 1357, 1357, 1389, 1389, 1409, 1409, 1416, 1416, 1543, 1543], "q = (1/2, 0, 0)": [43, 52, 63, 70, 76, 79, 89, 108, 116, 117, 117, 130, 130, 133, 137, 137, 139, 148, 153, 153, 167, 170, 174, 176, 181, 183, 191, 193, 197, 202, 205, 205, 208, 215, 218, 223, 226, 228, 230, 231, 238, 240, 242, 244, 245, 250, 259, 264, 276, 278, 283, 286, 291, 294, 297, 301, 325, 325, 327, 327, 332, 346, 372, 391, 398, 404, 407, 411, 452, 461, 461, 471, 480, 488, 498, 513, 515, 526, 530, 532, 542, 549, 552, 554, 558, 561, 573, 584, 584, 585, 601, 616, 616, 626, 630, 638, 646, 650, 652, 678, 693, 704, 713, 713, 719, 728, 728, 742, 748, 752, 756, 785, 789, 794, 827, 840, 845, 847, 848, 856, 869, 883, 903, 912, 936, 947, 968, 1024, 1024, 1035, 1044, 1046, 1065, 1089, 1090, 1098, 1098, 1119, 1199, 1211, 1215, 1248, 1257, 1259, 1264, 1281, 1328, 1334, 1335, 1336, 1338, 1352, 1352, 1370, 1372, 1375, 1377, 1392, 1404, 1407, 1492, 1518], "q = (1/2, 1/2, 0)": [62, 62, 65, 65, 81, 81, 91, 91, 113, 113, 118, 118, 125, 125, 141, 141, 151, 151, 157, 157, 166, 166, 188, 188, 190, 190, 195, 195, 204, 204, 206, 206, 210, 210, 218, 218, 224, 224, 236, 236, 240, 240, 241, 241, 251, 251, 253, 253, 259, 259, 273, 273, 284, 284, 297, 297, 336, 336, 349, 349, 361, 361, 372, 372, 379, 379, 424, 424, 456, 456, 466, 466, 472, 472, 497, 497, 515, 515, 522, 522, 551, 551, 562, 562, 566, 566, 575, 575, 596, 596, 604, 604, 617, 617, 630, 630, 634, 634, 669, 669, 689, 689, 723, 723, 725, 725, 736, 736, 738, 738, 776, 776, 787, 787, 846, 846, 850, 850, 853, 853, 870, 870, 908, 908, 944, 944, 977, 977, 1040, 1040, 1048, 1048, 1073, 1073, 1090, 1090, 1102, 1102, 1204, 1204, 1226, 1226, 1250, 1250, 1278, 1278, 1284, 1284, 1343, 1343, 1354, 1354, 1357, 1357, 1364, 1364, 1390, 1390, 1474, 1474, 1499, 1499], "q = (0, 0, 1/2)": [66, 66, 69, 69, 76, 76, 105, 105, 123, 123, 125, 125, 127, 127, 132, 132, 145, 145, 156, 156, 158, 158, 161, 161, 190, 190, 199, 199, 201, 201, 211, 211, 218, 218, 222, 222, 231, 231, 234, 234, 238, 238, 241, 241, 256, 256, 267, 267, 269, 269, 280, 280, 291, 291, 322, 322, 329, 329, 339, 339, 372, 372, 382, 382, 397, 397, 403, 403, 448, 448, 467, 467, 490, 490, 493, 493, 517, 517, 527, 527, 528, 528, 531, 531, 553, 553, 589, 589, 592, 592, 607, 607, 626, 626, 641, 641, 679, 679, 688, 688, 697, 697, 700, 700, 703, 703, 740, 740, 745, 745, 759, 759, 771, 771, 819, 819, 832, 832, 892, 892, 905, 905, 922, 922, 936, 936, 987, 987, 1036, 1036, 1053, 1053, 1067, 1067, 1075, 1075, 1092, 1092, 1214, 1214, 1228, 1228, 1252, 1252, 1270, 1270, 1305, 1305, 1323, 1323, 1341, 1341, 1349, 1349, 1385, 1385, 1388, 1388, 1403, 1403, 1477, 1477], "q = (1/2, 1/2, 1/2)": [75, 75, 96, 96, 106, 106, 109, 109, 111, 111, 126, 126, 128, 128, 131, 131, 137, 137, 161, 161, 167, 167, 181, 181, 183, 183, 195, 195, 198, 198, 209, 209, 216, 216, 223, 223, 237, 237, 239, 239, 241, 241, 246, 246, 254, 254, 260, 260, 267, 267, 269, 269, 286, 286, 300, 300, 332, 332, 352, 352, 366, 366, 370, 370, 379, 379, 426, 426, 454, 454, 464, 464, 472, 472, 494, 494, 512, 512, 521, 521, 551, 551, 562, 562, 564, 564, 576, 576, 595, 595, 606, 606, 618, 618, 622, 622, 628, 628, 677, 677, 705, 705, 729, 729, 731, 731, 733, 733, 739, 739, 770, 770, 787, 787, 846, 846, 847, 847, 856, 856, 870, 870, 910, 910, 958, 958, 976, 976, 1040, 1040, 1059, 1059, 1059, 1059, 1089, 1089, 1096, 1096, 1213, 1213, 1221, 1221, 1254, 1254, 1275, 1275, 1280, 1280, 1343, 1343, 1345, 1345, 1356, 1356, 1392, 1392, 1408, 1408, 1419, 1419, 1448, 1448], "q = (1/2, 0, 1/2)": [82, 82, 88, 88, 101, 101, 114, 114, 115, 115, 122, 122, 131, 131, 133, 133, 145, 145, 146, 146, 161, 161, 174, 174, 180, 180, 199, 199, 203, 203, 209, 209, 212, 212, 227, 227, 228, 228, 237, 237, 240, 240, 243, 243, 260, 260, 265, 265, 282, 282, 290, 290, 294, 294, 301, 301, 319, 319, 330, 330, 335, 335, 386, 386, 400, 400, 403, 403, 457, 457, 472, 472, 478, 478, 509, 509, 510, 510, 526, 526, 548, 548, 552, 552, 562, 562, 573, 573, 586, 586, 607, 607, 621, 621, 629, 629, 635, 635, 679, 679, 711, 711, 716, 716, 731, 731, 739, 739, 741, 741, 768, 768, 790, 790, 837, 837, 849, 849, 852, 852, 876, 876, 910, 910, 958, 958, 981, 981, 1036, 1036, 1055, 1055, 1063, 1063, 1091, 1091, 1103, 1103, 1212, 1212, 1230, 1230, 1253, 1253, 1275, 1275, 1292, 1292, 1334, 1334, 1342, 1342, 1354, 1354, 1358, 1358, 1388, 1388, 1431, 1431, 1462, 1462], "q = (0, 1/2, 1/2)": [83, 83, 94, 94, 98, 98, 110, 110, 120, 120, 122, 122, 132, 132, 134, 134, 147, 147, 154, 154, 158, 158, 166, 166, 180, 180, 182, 182, 203, 203, 209, 209, 210, 210, 234, 234, 236, 236, 236, 236, 244, 244, 250, 250, 256, 256, 265, 265, 280, 280, 288, 288, 302, 302, 310, 310, 324, 324, 326, 326, 339, 339, 379, 379, 389, 389, 403, 403, 443, 443, 484, 484, 484, 484, 492, 492, 515, 515, 527, 527, 529, 529, 551, 551, 552, 552, 591, 591, 600, 600, 609, 609, 613, 613, 643, 643, 679, 679, 683, 683, 696, 696, 698, 698, 702, 702, 741, 741, 744, 744, 756, 756, 772, 772, 829, 829, 829, 829, 894, 894, 903, 903, 916, 916, 940, 940, 983, 983, 1036, 1036, 1049, 1049, 1068, 1068, 1073, 1073, 1093, 1093, 1214, 1214, 1226, 1226, 1256, 1256, 1273, 1273, 1301, 1301, 1306, 1306, 1369, 1369, 1370, 1370, 1384, 1384, 1385, 1385, 1419, 1419, 1462, 1462]}, "dispersion_cm-1": {"(ζ, 0, 0)": {"ζ = 0": [0, 0, 0, 34, 57, 75, 88, 92, 103, 109, 112, 118, 130, 135, 141, 143, 147, "…", 1403, 1405, 1422, 1436, 1544], "ζ = 1/4*": [24, 44, 50, 60, 76, 78, 80, 90, 108, 110, 116, 118, 132, 133, 142, "…", 1395, 1403, 1406, 1466, 1535], "ζ = 1/2": [43, 52, 63, 70, 76, 79, 89, 108, 116, 117, 117, 130, 130, 133, 137, 137, "…", 1392, 1404, 1407, 1492, 1518]}, "(0, ζ, 0)": {"ζ = 0": [0, 0, 0, 34, 57, 75, 88, 92, 103, 109, 112, 118, 130, 135, 143, 147, 151, "…", 1403, 1422, 1436, 1529, 1544], "ζ = 1/4*": [23, 50, 54, 57, 76, 80, 91, 92, 107, 110, 116, 117, 127, 132, 143, 143, "…", 1401, 1419, 1430, 1535, 1545], "ζ = 1/2": [43, 43, 76, 76, 93, 93, 97, 97, 109, 109, 114, 114, 126, 126, 149, 149, 156, 156, 158, 158, 164, 164, 167, 167, 188, 188, 189, 189, 194, 194, "…", 1357, 1357, 1389, 1389, 1409, 1409, 1416, 1416, 1543, 1543]}, "(0, 0, ζ)": {"ζ = 0": [0, 0, 0, 34, 57, 75, 88, 92, 103, 110, 112, 118, 130, 135, 141, 144, 147, "…", 1403, 1404, 1422, 1436, 1544], "ζ = 1/4*": [33, 38, 54, 75, 76, 86, 96, 98, 105, 107, 111, 118, 130, 132, 136, "…", 1392, 1411, 1426, 1433, 1523], "ζ = 1/2": [66, 66, 69, 69, 76, 76, 105, 105, 123, 123, 125, 125, 127, 127, 132, 132, 145, 145, 156, 156, 158, 158, 161, 161, 190, 190, 199, 199, 201, 201, "…", 1349, 1349, 1385, 1385, 1388, 1388, 1403, 1403, 1477, 1477]}}, "density_of_states": {"bin_width_cm-1": 100, "percent_of_modes": [4, 14, 16, 7, 6, 9, 8, 7, 5, 4, 6, 0, 6, 6, 2, 0]}, "mean_frequency_cm-1": 607, "mean_frequency_by_element_cm-1": {"Dy": 134, "Cu": 212, "B": 890, "O": 550}, "debye_temperature_of_the_mean_frequency_K": 1165, "widest_gap_cm-1": 80, "branch_groups": [{"branches": 68, "range_cm-1": [0, 427], "kinetic_energy_percent": {"O": 64, "Dy": 18}}, {"branches": 46, "range_cm-1": [443, 794], "kinetic_energy_percent": {"O": 67, "B": 33}}, {"branches": 12, "range_cm-1": [816, 958], "kinetic_energy_percent": {"O": 53, "B": 47}}, {"branches": 12, "range_cm-1": [968, 1119], "kinetic_energy_percent": {"O": 65, "B": 35}}, {"branches": 24, "range_cm-1": [1199, 1545], "kinetic_energy_percent": {"B": 68, "O": 32}}], "zero_point_energy_meV_per_atom": 113.0, "vibrational_free_energy_meV_per_atom": {"50 K": 113, "100 K": 112, "200 K": 106, "298 K": 95, "600 K": 33, "1000 K": -97}, "vibrational_entropy_J_per_K_mol_atoms": {"50 K": 0.8, "100 K": 3.1, "200 K": 8.5, "298 K": 13.3, "600 K": 25.4, "1000 K": 36.5}, "isochoric_heat_capacity_J_per_K_mol_atoms": {"50 K": 1.8, "100 K": 5.3, "200 K": 10.4, "298 K": 14.1, "600 K": 20.2, "1000 K": 22.9}, "isochoric_specific_heat_at_298_K_J_per_g_K": 0.52, "mean_on_site_force_constant_N_per_m": {"Dy": 227, "Cu": 220, "B": 601, "O": 403}, "rms_displacement_along_one_axis_at_298_K_Å": {"Dy": 0.067, "Cu": 0.075, "B": 0.071, "O": 0.086}, "rms_displacement_along_one_axis_at_0_K_Å": {"Dy": 0.031, "Cu": 0.04, "B": 0.051, "O": 0.056}, "rms_displacement_by_axis_at_298_K_Å": {"Dy": {"a": 0.055, "b": 0.072, "c": 0.072}, "Cu": {"a": 0.062, "b": 0.064, "c": 0.096}, "B": {"a": 0.063, "b": 0.068, "c": 0.08}, "O": {"a": 0.075, "b": 0.082, "c": 0.1}}}, "structure": {"cell": {"a": 10.203, "b": 8.424, "c": 6.149, "beta": 90.28}, "sites": [["Dy", "4e", 0.3179, 0.0057, 0.0042], ["Cu", "2a", 0, 0, 0], ["B", "4e", 0.1187, 0.1915, 0.3835], ["B", "4e", 0.126, 0.6938, 0.1208], ["B", "4e", 0.3061, 0.0031, 0.505], ["B", "4e", 0.5, 0.6825, 0.8855], ["O", "4e", 0.0039, 0.6252, 0.1494], ["O", "4e", 0.1366, 0.156, 0.9383], ["O", "4e", 0.1416, 0.6537, 0.5652], ["O", "4e", 0.2254, 0.0922, 0.3508], ["O", "4e", 0.2339, 0.5962, 0.157], ["O", "4e", 0.3794, 0.1098, 0.6526], ["O", "4e", 0.3894, 0.5887, 0.8563], ["O", "4e", 0.4938, 0.6628, 0.4365]], "relaxed_in": "r²SCAN", "starting_structure": "a measured one from the Crystallography Open Database"}, "ground_state": {"method": "r²SCAN", "program": "our DFT code", "energy_above_hull_meV_per_atom": 23, "magnetic_order_without_4f_moments": "ferromagnetic", "kind_of_order_is_decided_in_this_method": false}, "notes_on_the_results": {"notes": ["The optical frequencies at Γ are without the shift of the longitudinal modes, which takes none above the highest.", "The zone's boundary is listed only where a wave doubles the cell. The softest mode there has 47% of its kinetic energy on Dy and 37% on O, and moves the atoms mostly along c. O moves furthest.", "The forces are those of its calculated ferromagnetic order at 0 K.", "The remaining notes are on the crystal's structure and ground state.", "The magnetic order is undecided, since the lowest states are too close to rank with confidence.", "The gap depends on the order: in r²SCAN and on the same k-points, another state, with opposed spins and no net moment, has a gap that is 0.08 eV wider.", "Without a U, the gap in r²SCAN of a compound with moments on an open d shell can be several times too narrow."]}, "run_times": {"this_property": ["Our DFT code, r²SCAN single point, 375 runs (spin-polarised): from 46 s (54 atoms, 64 k-points) to 9.4 min (108 atoms, 32 k-points) on 16 vCPUs, summing to 18 h.", "Our DFT code, PBEsol+U single point, 2 runs (54 atoms, 24 k-points, spin-polarised): 20 to 24 s each on 16 vCPUs (AMD EPYC).", "Our DFT code, PBEsol+U search for the lowest filling of the orbitals (54 atoms, 6 k-points, spin-polarised, light settings): 23 s on 4 vCPUs (AMD EPYC).", "Our DFT code, PBEsol+U relaxation, 2 runs (54 atoms, spin-polarised): 96 s (72 k-points, 2 steps) and 2.6 min (24 k-points, 10 steps) on 16 vCPUs (AMD EPYC).", "Our DFT code, PBEsol+U single point with band energies, 2 runs (54 atoms, 72 k-points, spin-polarised): 61 s (bands at 30 k-points) and 63 s (bands at 55 k-points) on 16 vCPUs (AMD EPYC).", "Our DFT code, PBEsol+U DFPT permittivity and Born charges with their ground state (54 atoms, 36 k-points, 144-point k-mesh for the field's response in a reduced basis, spin-polarised): 13 min on 32 vCPUs (Intel Xeon).", "phonopy, phonon spectrum and thermal properties from given force constants (54 atoms): 52 s on 4 vCPUs (Intel Xeon).", "phonopy, phonon density of states from given force constants (54 atoms): 6 s on 4 vCPUs (Intel Xeon).", "phonopy, phonon dispersion from given force constants (54 atoms): 3 s on 4 vCPUs (Intel Xeon).", "Together these used 300 vCPU-hours."]}}